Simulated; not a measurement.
{"formula": "SbNS", "space_group": "P2_1/c", "property": "effective masses", "method": {"name": "r²SCAN+rVV10 without spin–orbit coupling or phonons, as the bare bands' conductivity masses, averaged over each edge's carriers at 300 K", "program": "The DFT code and BoltzTraP2 26.3.1", "known_error": "In our tests against HSE06 with spin–orbit coupling, r²SCAN's mean masses were 8% off for the electrons of 12 semiconductors and 13% off for the holes of nine, which were mostly too light."}, "notes": ["The layers lie in the bc plane.", "A carrier's mass is the harmonic mean over directions.", "The distance to the next band is the least at one k-point, among the states within 0.1 eV of the edge.", "Spin–orbit coupling on its heavy atoms can change the masses markedly.", "Spin–orbit coupling splits a degenerate valence top, and can make the holes' density-of-states mass lighter.", "Values are capped at 50 mₑ. A heavier mass is only rough, and the interpolation's noise can make it far too light.", "Coordinates of k are in the reciprocal axes of the conventional cell.", "The remaining notes are on the crystal's structure and ground state.", "The gap in r²SCAN+rVV10 is typically 20 to 30% too narrow, by our tests."], "values": {"electron_mass_mₑ": 0.7, "electron_masses_by_direction_mₑ": {"along b": 0.33, "along c": 0.78, "normal to the bc plane": "over 50"}, "electron_mass_within_layers_mₑ": 0.47, "electron_density_of_states_mass_mₑ": 1.6, "effective_density_of_conduction_states_at_300_K_per_cm3": 5e+19, "conduction_bottom_at": "Γ", "distance_to_the_next_conduction_band_eV": 0.41, "hole_mass_mₑ": 0.74, "hole_masses_by_direction_mₑ": {"along c": 0.45, "along b": 0.56, "normal to the bc plane": 14}, "hole_mass_within_layers_mₑ": 0.5, "hole_density_of_states_mass_mₑ": 3.6, "effective_density_of_valence_states_at_300_K_per_cm3": 1.7e+20, "valence_top_at": "zone-boundary point k = (0, 0.5, 0.5)", "distance_to_the_next_valence_band_eV": 0.0}, "structure": {"cell": {"a": 8.523, "b": 5.009, "c": 8.61, "beta": 97.03}, "sites": [["Sb", "4e", 0.0964, 0.1656, 0.4107], ["N", "4e", 0.4971, 0.1062, 0.0142], ["S", "4e", 0.1563, 0.6841, 0.7217]], "relaxed_in": "r²SCAN+rVV10", "starting_structure": "a calculated one from the Alexandria database"}, "ground_state": {"method": "r²SCAN+rVV10", "program": "dft", "energy_above_hull_meV_per_atom": 90, "magnetic_order": "none"}, "notes_on_the_results": {"notes": ["Electrons, whose edge lies at Γ: 0.33 mₑ along b, 0.78 along c and 77 normal to the bc plane, with a harmonic mean of 0.70. Within the layers the mass runs from 0.33 mₑ along b to 0.78 along c, with a harmonic mean of 0.47. Their density-of-states mass, with all bands and valleys, is 1.59 mₑ. At the edge's own wavevector, the next band lies 0.54 eV higher. Among the states within 0.1 eV of the edge, that vertical distance falls to about 0.41 eV.", "Two bands meet at the valence top, to within 5 meV."]}, "run_times": {"this_property": ["r²SCAN+rVV10 single point with band energies, 6 runs (12 atoms, 24 k-points): from 6 s (bands at 48 k-points) to 17 s (bands at 320 k-points) on 16 vCPUs (AMD EPYC), summing to 78 s.", "r²SCAN+rVV10 single point with band energies (12 atoms, 24 k-points, bands at 2 k-points): 8 s on 4 vCPUs (AMD EPYC).", "BoltzTraP2, band interpolation and Boltzmann transport (12 atoms, 3 bands, 822 irreducible k-points): 27 s on 4 vCPUs (AMD EPYC).", "Together these used 23 vCPU-minutes."]}}